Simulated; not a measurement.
{"formula": "Cs2Cu3IrF12", "space_group": "R-3m", "property": "Mössbauer parameters", "of": {"nucleus": "193Ir"}, "method": {"name": "r²SCAN", "program": "dft", "known_error": "These runs use the DFT code's usual PAW data, as the ground state did."}, "notes": ["The hyperfine field rests on the calculated magnetic order, leaves out its orbital and dipolar parts, which can be as large, and isn't given as a value. It has hardly been tested at this nucleus, and may be several times off.", "Spin–orbit coupling is left out, which can move the gradients at and beside Ir. In our tests it moved some heavy elements' by next to nothing, and Bi's in Bi₂Se₃ by over half.", "The gradients are those of the magnetic state, whose order, uneven filling of the orbitals or slight distortion can give a site a gradient or an asymmetry that the structure's symmetry forbids.", "The gradient at Ir depends on how its open d shell is filled, which spin–orbit coupling, left out here, can change. In our tests on four salts of Fe with nearly degenerate d orbitals, the splittings were mostly 1.6 to 3 times too large.", "The remaining notes are on the crystal's structure and ground state.", "The magnetic orders were compared without spin–orbit coupling, which is strong on Ir, and can change which is lowest.", "r²SCAN+U can choose the wrong magnetic order, or give one to a crystal that really has none.", "Where Cu is beyond divalent, the gap and the moments can be false: r²SCAN with a U gave both to LaCuO₃, whose films are paramagnetic metals (Wang et al., arXiv:2504.07369, 2025)."], "caution": "The crystal's structure or ground state is in some doubt; see the notes after the results.", "values": {"sites": {"Ir": {"isomer_shift_mm_per_s": -1.71, "quadrupole_splitting_mm_per_s": -7.09, "Vzz_1e21_V_per_m2": -45.9, "asymmetry": 0.05, "Vzz_axis": "at 86° to its shortest bond (to F)", "contact_hyperfine_field_T": null}}}, "structure": {"cell": {"a": 7.106, "c": 19.969}, "sites": [["Cs", "6c", 0, 0, 0.3909], ["Cu", "9d", 0.5, 0, 0.5], ["Ir", "3a", 0, 0, 0], ["F", "18h", 0.1301, 0.8699, 0.1845], ["F", "18h", 0.133, 0.867, 0.9473]], "relaxed_in": "r²SCAN+U (U = 3 eV on Cu)", "starting_structure": "a guess, made by putting other elements into another crystal's structure, and relaxing or resizing it with learned potentials"}, "ground_state": {"method": "r²SCAN+U", "program": "dft", "energy_above_hull_meV_per_atom": 2, "magnetic_order": "ferrimagnetic", "kind_of_order_is_decided_in_this_method": false}, "notes_on_the_results": {"notes": ["The parameters are for atoms at rest. Velocities are for the γ ray of 73 keV. They are calculated without the U, on the structure and in the magnetic order that r²SCAN+U gave. The splitting has the sign of eQVzz, for the ground level's tabulated quadrupole moment Q of +751 mb (Stone, IAEA, INDC(NDS)-0833, 2021).", "At Ir the calculation gives a contact hyperfine field of −48.7 T, counted as positive along the crystal's net spin moment.", "By Löwdin's projections in the DFT code, Ir's d orbitals hold 6.74 electrons, and dxy + dx²−y² − (dxz + dyz)/2 − dz² is +0.15, with z along the axis of Vzz. These counts move charge from anions to cations, so they compare only between sites with like neighbours, and to about 0.03 electron. A positive imbalance makes Vzz more positive, but uneven p orbitals, which aren't counted, often outweigh it.", "The isomer shift is against Ir metal, from the density at the nucleus by a straight line that is fitted to the measured shifts of 7 sites. So few sites make the known error itself unsure, and five of them are complex ions, which we calculated in salts of our own choice.", "The remaining notes are on the crystal's structure and ground state.", "The magnetic order is undecided, since the lowest states are too close to rank with confidence.", "In its magnetic order, a distortion strains the crystal by up to 0.3% and shifts atoms by up to 0.05 Å, which is averaged out in the structure that is given.", "The electrons with a U may settle in several states, and this is the lowest that a search found in this cell.", "The crystal has moments on Ir, which has no U, and in our tests on such compounds the gap in r²SCAN+U was typically a third of HSE06's.", "We don't give the band gap with spin–orbit coupling, which is in doubt."]}, "run_times": {"this_property": ["r²SCAN single point with electric field gradients (18 atoms, 135 k-points, spin-polarised): 1.8 min on 4 vCPUs (Intel Xeon).", "r²SCAN single point (18 atoms, 36 k-points, spin-polarised): 55 s on 4 vCPUs (Intel Xeon).", "r²SCAN single point, 2 runs (18 atoms, 135 k-points, spin-polarised): 24 to 26 s each on 16 vCPUs (AMD EPYC).", "Together these used 24 vCPU-minutes."]}}